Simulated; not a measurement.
{"formula": "ScCu2Zn2", "space_group": "P2_1/m", "property": "optical response and colour of a metal", "method": {"name": "r²SCAN", "program": "dft", "known_error": "In our tests on 21 metals, its reflectance near 633 nm missed the measured one by 4 percentage points in the median, but by 19 to 28 in copper, TiN and AuAl₂, and in an earlier test by 38 in VN."}, "notes": ["The spectrum is that of independent particles, without local fields or spin–orbit coupling. The free electrons' damping isn't calculated, but taken as 0.1 eV. The transitions between bands are smeared by 0.1 eV, and their lifetimes, which would smooth peaks and dips, are left out.", "A reflectance is a flat surface's at normal incidence, and the colour is that of its mirror reflection in daylight. They and ε are means over polarisations. The film is free-standing and has that mean ε, and the sunlight is AM1.5G. The sphere is far smaller than the wavelength, and a value for a range is a mean over photon energy.", "r²SCAN puts the filled d bands of Cu too high, so any transitions from them begin too low, in a true metal by some tenths of an eV.", "The lowest plasmon is taken as the first energy at which ε₁ rises through zero with an ε₂ under 2, or under 5 if that zero is sharp. The strongest peak of energy loss can lie far higher. Over 8 eV ε₁ often grazes zero, so the plasmon can be many eV wide, and another zero could have counted. Its energy hasn't been tested against measurement."], "caution": "The crystal's structure or ground state is in some doubt; see the notes after the results.", "structure": {"cell": {"a": 4.673, "b": 4.258, "c": 7.904, "beta": 103.45}, "sites": [["Sc", "2e", 0.1932, 0.25, 0.2637], ["Cu", "2e", 0.0905, 0.25, 0.9142], ["Cu", "2e", 0.681, 0.25, 0.5279], ["Zn", "2e", 0.2302, 0.25, 0.637], ["Zn", "2e", 0.6189, 0.25, 0.9702]], "relaxed_in": "r²SCAN", "starting_structure": "a calculated one from the Alexandria database"}, "values": {"unscreened_plasma_energy_of_free_electrons_eV": 4.13, "least_unscreened_plasma_energy_over_polarisations_eV": 3.34, "polarisation_of_plasmon_and_onset": "in the direction in which the crystal conducts best", "lowest_plasmon_eV": 12.62, "interband_onset_eV": null, "reflectance_percent": {"450 nm": 51, "550 nm": 56, "633 nm": 58, "650 nm": 59}, "permittivity_at_633_nm": {"ε1": -5.0, "ε2": 21}, "interband_ε2": {"0.5 eV": 63, "0.75 eV": 43, "1 eV": 30, "1.25 eV": 27, "1.5 eV": 25, "2 eV": 20, "3 eV": 11, "5 eV": 8.4}, "plasmonic_quality_−ε1/ε2_at_633_nm": 0.24, "colour_CIELAB": {"L*": 80, "a*": 0, "b*": 5, "C*": 5}, "sunlight_absorbed_by_an_opaque_piece_percent": 40, "daylight_through_a_10_nm_film_percent": 26, "width_of_hyperbolic_range_eV": 0.0, "absorption_of_a_small_sphere_in_water_um2_per_um3": {"400 to 700 nm": 18, "700 to 1350 nm": 5.4}, "mean_interband_ε2_from_800_to_2500_nm": 35}, "ground_state": {"method": "r²SCAN", "program": "dft", "energy_above_hull_meV_per_atom": 78, "magnetic_order": "none"}, "notes_on_the_results": {"notes": ["The free electrons' plasma energy is 4.13 eV (4.7 at 14° from a, 4.3 along b and 3.3 at 28° from c). The plasmon is given for light polarised in the direction in which the crystal conducts best. With the transitions between bands, the lowest plasmon lies at 12.62 eV, where that polarisation's ε₁ rises through zero and ε₂, with the free electrons' part, is 0.81.", "For light polarised in the direction in which the crystal conducts best, the ε₂ of the transitions between bands is already over 1 at 0.3 eV, the lowest energy that is looked at, so no onset is given. A clear window, in which it stays under 1 just above the plasmon, is looked for only where the plasmon lies under 5 eV.", "At 633 nm, by axis, ε is −8.5 + 26i nearly perpendicular to the bc plane, −3.8 + 20i at 9° from c and −2.7 + 16i along b. Depending on the polarisation, the reflectance runs from 53 to 64%, a contrast of 11 points.", "The absorption of a small sphere of it in water has no strong, clear peak between 0.5 and 5 eV, but rises to 64 μm² per μm³ by 5 eV. The sphere's plasmon needs ε₁ near −3.5 and a small ε₂.", "From 2.46 eV to 3.25 eV, ε₁ is negative for one polarisation and positive for another, and that is the widest of several such stretches. But to count as hyperbolic it has to be larger in size than ε₂ in both, and no such range is 0.05 eV wide. Within that stretch it comes nearest at 2.88 eV, where ε is −5.3 + 11i nearly perpendicular to the bc plane and 2.0 + 12i along b.", "The remaining notes are on the crystal's structure and ground state.", "Started from a learned potential's guess instead, DFT relaxes the crystal into another form, with space group P2_1/m and 14.72 Å³ per atom, which is 16 meV per atom lower, and which the energy above the hull doesn't count."]}, "run_times": {"this_property": ["r²SCAN single point with independent-particle optics (10 atoms, 378 k-points, 189-point k-mesh for the optics, 131 bands, k·p interpolation between the k-points): 83 s on 4 vCPUs (AMD EPYC)."]}}